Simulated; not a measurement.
{"material": "amorphous SiO₂/largely crystalline HfO₂ with an oxide layer of 75% Ag and 25% Be", "family": "dipole layers between amorphous silica and largely crystalline hafnia", "design": {"dopant": "Be", "codopant": "Ag", "share": 75}, "added_cations_1e14_per_cm2": {"Ag": 5.44, "Be": 1.81}, "method": "Learned potentials made this structure. NEP89 quenched the two films, and PET-MAD relaxed them, and then, with every mass set to 25 u, melted the middle of the stack at 5000 K, held it at 3200 K for 4.5 ps, cooled it to 1400 K in 9 ps and then to 100 K, and relaxed it. r²SCAN at 500 eV (PAW, Γ point, dipole correction) then relaxed it for up to 12 steps, towards 0.12 eV/Å. Atoms tagged 0 stayed where the potentials put them, and those tagged 2 moved as one body. The undoped stacks' and crystalline oxides' values were calculated beforehand in the DFT code, with the same PAW files. A threshold shift is the vacuum step of a blank, which is the same stack with a layer of HfO₂, less this stack's.", "check_against_measurements": "This method missed its check: for six elements, differences between mean shifts were 0.32 V off, where 0.25 was allowed and predicting no change gives 0.44. That supports a large change's direction, and not its size. The other quantities are unchecked. No measured shift was compared for Ag. No measured shift was compared for Be.", "limits": "There is no silicon channel, gate metal or fixed charge, and the layer was put at the interface by hand. The potentials have no explicit long-range electrostatics. PET-MAD's energies favour large dipoles more than r²SCAN's do, so it probably exaggerates differences between layers. The slab's free faces can set its gap. The melt's height is fixed by an assumed volume for each oxide, which the added thickness mostly repeats.", "note": "This is one small glass. Its step scatters from glass to glass by 0.6 to 1.2 V, depending on the layer, so only the mean of many is a prediction. A state's shares are as the DFT code divides it among the atoms, and another division would give other shares.", "zero_of_the_shifts": "The blank only adds HfO₂ to HfO₂, which should shift nothing, yet its vacuum step lies 0.26 ± 0.05 V from that of the stack with no layer, for an unknown cause. So the zero of these shifts is unsure by about that much, and those from the blank were mostly more negative than the measured ones.", "threshold_shift_of_all_cells_V": {"mean": -0.872, "standard_error": 0.078, "cells": 122, "mean_from_the_stack_with_no_layer": -0.612}, "r2SCAN": {"vacuum_step_hafnia_less_silica_eV": 1.612, "slab_gap_eV": 0.928, "highest_filled_state_shares": {"O": 0.43, "Si": 0.01, "Hf": 0.02, "Be": 0.0, "Ag": 0.54}, "lowest_empty_state_shares": {"O": 0.52, "Si": 0.47, "Hf": 0.0, "Be": 0.0, "Ag": 0.0}, "threshold_shift_V": -3.252, "largest_force_left_eV_per_angstrom": 0.056, "dopants": {"Ag": {"effective_coordination_number": 2.93, "oxygen_bond_angstrom": 2.281, "share_of_its_oxygens_on_Si": 0.36, "share_of_its_oxygens_on_Hf": 0.79}, "Be": {"effective_coordination_number": 2.97, "oxygen_bond_angstrom": 1.553, "share_of_its_oxygens_on_Si": 0.33, "share_of_its_oxygens_on_Hf": 0.67}}, "Si_O_Si_bridges": 44, "oxygens_on_one_Si": 7, "O_O_bonds": 0}, "HSE06_on_that_structure": {"vacuum_step_hafnia_less_silica_eV": 1.615, "slab_gap_eV": 1.881}, "structure_from_the_learned_potentials": {"cell_angstrom": [10.5, 10.5, 28.0], "elements": "O O Si O Si O Si O O O O Si O Si O O Si O O O O O O Si O O O O Si O O O Si Si Si O O Si O O Si O Si O O Si Si O O Si O Si Si O Si Si O O O O O O O O O O O Si O O Si Si O O Hf Hf O O O Hf Hf O O O O Hf Hf O Hf O Hf Hf O O O O O O O Hf Hf O O O O O O O O O Hf Hf O O O Hf Hf O O Hf O Hf O O O O Hf O Hf Hf O Hf Hf O O O O O Hf O Hf O O O Be O O Ag O Ag Ag Ag Ag Be O Ag O", "tags": "0000110011101101010100000011000010000101101100111010111101000110010010101112212211121221222121112122111121111221121212222122211122211222121212211111111111111", "positions_angstrom": [[2.664, 7.051, 7.351], [5.564, 3.476, 7.822], [6.219, 0.589, 6.852], [2.446, 10.055, 8.762], [3.866, 4.213, 11.731], [7.994, 8.274, 12.323], [6.163, 3.412, 6.321], [1.375, 8.033, 5.318], [7.324, 9.717, 10.096], [7.116, 6.952, 10.135], [0.995, 0.639, 14.626], [8.824, 4.387, 7.14], [4.367, 5.786, 11.749], [7.583, 4.008, 14.28], [7.292, 1.156, 7.964], [2.758, 7.894, 11.785], [5.41, 6.345, 5.828], [4.075, 7.227, 9.596], [6.736, 7.254, 5.519], [9.74, 0.042, 9.23], [0.376, 8.959, 7.569], [8.032, 5.595, 7.819], [9.531, 3.603, 8.38], [0.558, 3.048, 8.402], [3.46, 4.846, 8.4], [6.916, 9.828, 6.117], [4.29, 3.475, 13.073], [6.45, 3.396, 15.256], [0.179, 8.973, 5.971], [4.008, 6.889, 5.134], [3.392, 2.081, 8.422], [5.607, 4.732, 5.504], [1.104, 3.12, 11.432], [7.649, 8.38, 6.31], [3.836, 6.4, 8.278], [9.908, 4.815, 5.999], [5.872, 1.86, 5.855], [0.652, 0.647, 13.052], [5.21, 6.528, 7.427], [0.845, 8.655, 10.093], [8.823, 2.304, 11.976], [7.77, 8.082, 7.92], [4.141, 7.291, 11.231], [0.095, 7.275, 12.117], [9.162, 8.438, 5.672], [3.307, 0.58, 7.8], [7.325, 6.751, 8.606], [1.032, 9.695, 12.484], [10.024, 3.4, 11.717], [0.934, 4.253, 5.893], [2.2, 4.272, 11.684], [4.21, 3.451, 8.686], [8.154, 0.521, 9.424], [9.089, 4.084, 14.942], [0.728, 9.729, 8.931], [7.005, 8.417, 11.071], [0.987, 2.714, 5.272], [4.439, 3.534, 10.318], [1.383, 4.032, 7.423], [1.86, 5.415, 5.26], [4.829, 0.07, 7.548], [1.171, 2.848, 9.831], [8.181, 1.711, 10.561], [2.594, 0.757, 6.345], [7.766, 3.491, 6.34], [7.706, 3.044, 12.901], [0.278, 0.039, 5.464], [2.464, 6.873, 5.731], [5.431, 8.282, 11.514], [0.528, 1.597, 7.653], [1.176, 8.314, 11.639], [1.073, 1.298, 6.124], [4.972, 5.253, 17.248], [7.413, 5.635, 14.224], [8.78, 5.111, 18.76], [2.416, 8.669, 22.445], [0.946, 8.672, 21.052], [9.557, 1.036, 12.745], [8.916, 8.68, 20.845], [2.418, 1.667, 22.445], [8.822, 6.106, 15.656], [10.12, 1.648, 17.308], [7.605, 10.138, 18.466], [1.27, 10.42, 22.866], [10.099, 5.18, 17.153], [2.417, 5.165, 22.443], [10.334, 3.418, 21.33], [10.028, 10.417, 19.21], [7.671, 5.171, 22.429], [3.715, 6.918, 22.815], [5.08, 6.92, 21.34], [3.484, 1.768, 18.765], [3.714, 10.418, 22.82], [4.784, 1.818, 17.169], [9.59, 7.485, 14.475], [5.22, 8.61, 17.312], [8.917, 1.67, 20.847], [7.579, 3.411, 18.888], [0.949, 5.168, 21.046], [5.078, 10.419, 21.342], [3.433, 5.193, 18.605], [2.282, 7.014, 18.52], [4.818, 0.011, 19.064], [2.253, 3.508, 19.12], [3.662, 8.673, 20.859], [7.317, 1.68, 17.14], [10.14, 6.832, 19.236], [4.817, 3.449, 19.13], [2.512, 9.312, 16.88], [6.192, 8.671, 21.046], [5.081, 3.418, 21.339], [0.928, 3.45, 17.595], [10.084, 3.457, 19.194], [6.194, 1.668, 21.053], [0.086, 8.547, 17.551], [10.336, 6.92, 21.328], [3.555, 8.735, 18.604], [8.967, 6.923, 22.798], [6.524, 10.417, 22.864], [7.669, 8.671, 22.431], [8.92, 5.172, 20.844], [6.206, 6.854, 17.69], [1.27, 3.42, 22.866], [8.966, 10.422, 22.808], [3.666, 1.666, 20.859], [2.291, 10.431, 19.149], [0.987, 10.495, 17.675], [7.459, 5.208, 17.114], [7.672, 1.668, 22.435], [10.332, 10.422, 21.332], [3.714, 3.415, 22.815], [5.973, 0.124, 17.221], [8.654, 1.574, 18.676], [6.194, 5.171, 21.045], [6.525, 3.423, 22.86], [1.273, 6.917, 22.861], [4.748, 6.929, 19.206], [8.965, 3.421, 22.8], [8.816, 8.524, 18.659], [3.666, 5.166, 20.859], [6.184, 3.437, 17.347], [0.948, 1.671, 21.05], [6.526, 6.921, 22.859], [7.547, 6.878, 19.183], [9.369, 7.609, 12.96], [2.088, 1.733, 17.255], [1.52, 1.771, 12.228], [0.939, 8.502, 15.241], [7.979, 7.709, 16.832], [6.891, 9.247, 14.029], [3.312, 0.186, 15.208], [3.393, 4.036, 15.018], [5.213, 1.724, 14.014], [0.787, 7.314, 18.29], [5.684, 10.474, 15.224], [10.32, 2.42, 15.054], [2.4, 4.625, 16.858]]}, "structure_after_r2SCAN": {"cell_angstrom": [10.5, 10.5, 28.0], "elements": "O O Si O Si O Si O O O O Si O Si O O Si O O O O O O Si O O O O Si O O O Si Si Si O O Si O O Si O Si O O Si Si O O Si O Si Si O Si Si O O O O O O O O O O O Si O O Si Si O O Hf Hf O O O Hf Hf O O O O Hf Hf O Hf O Hf Hf O O O O O O O Hf Hf O O O O O O O O O Hf Hf O O O Hf Hf O O Hf O Hf O O O O Hf O Hf Hf O Hf Hf O O O O O Hf O Hf O O O Be O O Ag O Ag Ag Ag Ag Be O Ag O", "tags": "0000110011101101010100000011000010000101101100111010111101000110010010101112212211121221222121112122111121111221121212222122211122211222121212211111111111111", "positions_angstrom": [[2.664, 7.051, 7.351], [5.564, 3.476, 7.822], [6.219, 0.589, 6.852], [2.446, 10.055, 8.762], [3.847, 4.226, 11.687], [8.122, 8.305, 12.162], [6.163, 3.412, 6.321], [1.375, 8.033, 5.318], [7.281, 9.735, 10.038], [7.099, 6.952, 10.135], [0.768, 0.581, 14.588], [8.824, 4.387, 7.14], [4.329, 5.8, 11.709], [7.472, 4.1, 14.003], [7.292, 1.156, 7.964], [2.79, 7.966, 11.774], [5.41, 6.345, 5.828], [4.067, 7.245, 9.584], [6.736, 7.254, 5.519], [9.745, 0.015, 9.223], [0.376, 8.959, 7.569], [8.032, 5.595, 7.819], [9.531, 3.603, 8.38], [0.558, 3.048, 8.402], [3.46, 4.846, 8.4], [6.916, 9.828, 6.117], [4.293, 3.454, 12.986], [6.341, 3.516, 14.982], [0.179, 8.973, 5.971], [4.008, 6.889, 5.134], [3.392, 2.081, 8.422], [5.607, 4.732, 5.504], [1.088, 3.091, 11.417], [7.649, 8.38, 6.31], [3.836, 6.4, 8.278], [9.908, 4.815, 5.999], [5.872, 1.86, 5.855], [0.526, 0.614, 13.007], [5.21, 6.528, 7.427], [0.872, 8.586, 10.043], [8.781, 2.332, 11.854], [7.77, 8.082, 7.92], [4.155, 7.322, 11.226], [0.171, 7.166, 12.035], [9.162, 8.438, 5.672], [3.307, 0.58, 7.8], [7.365, 6.752, 8.63], [0.914, 9.685, 12.379], [10.006, 3.409, 11.627], [0.934, 4.253, 5.893], [2.186, 4.25, 11.626], [4.21, 3.451, 8.686], [8.151, 0.508, 9.393], [8.988, 4.148, 14.642], [0.732, 9.708, 8.942], [7.016, 8.442, 11.055], [0.987, 2.714, 5.272], [4.457, 3.546, 10.294], [1.383, 4.032, 7.423], [1.86, 5.415, 5.26], [4.829, 0.07, 7.548], [1.181, 2.802, 9.814], [8.172, 1.756, 10.43], [2.594, 0.757, 6.345], [7.766, 3.491, 6.34], [7.604, 3.102, 12.652], [0.278, 0.039, 5.464], [2.464, 6.873, 5.731], [5.45, 8.296, 11.502], [0.528, 1.597, 7.653], [1.189, 8.288, 11.607], [1.073, 1.298, 6.124], [4.86, 5.352, 16.944], [7.35, 5.724, 13.892], [8.664, 5.207, 18.469], [2.299, 8.766, 22.126], [0.828, 8.769, 20.732], [9.46, 1.032, 12.597], [8.799, 8.777, 20.525], [2.301, 1.764, 22.125], [8.728, 6.143, 15.4], [10.017, 1.761, 17.031], [7.509, 10.232, 18.153], [1.153, 10.517, 22.546], [9.984, 5.268, 16.839], [2.3, 5.262, 22.123], [10.217, 3.515, 21.01], [9.927, 10.509, 18.873], [7.554, 5.268, 22.11], [3.598, 7.015, 22.496], [4.963, 7.016, 21.02], [3.377, 1.847, 18.443], [3.597, 10.515, 22.501], [4.683, 1.902, 16.843], [9.565, 7.58, 14.302], [5.113, 8.708, 17.003], [8.8, 1.766, 20.528], [7.465, 3.522, 18.593], [0.832, 5.265, 20.727], [4.961, 10.516, 21.023], [3.329, 5.297, 18.317], [2.17, 7.119, 18.224], [4.71, 0.107, 18.75], [2.152, 3.598, 18.821], [3.545, 8.77, 20.54], [7.223, 1.791, 16.851], [10.03, 6.921, 18.914], [4.706, 3.541, 18.804], [2.42, 9.363, 16.533], [6.075, 8.767, 20.727], [4.964, 3.515, 21.02], [0.832, 3.543, 17.32], [9.969, 3.563, 18.883], [6.077, 1.764, 20.733], [-0.011, 8.639, 17.247], [10.218, 7.016, 21.009], [3.451, 8.83, 18.292], [8.85, 7.02, 22.478], [6.407, 10.514, 22.545], [7.552, 8.768, 22.112], [8.803, 5.268, 20.525], [6.082, 6.956, 17.381], [1.153, 3.516, 22.547], [8.848, 10.519, 22.488], [3.549, 1.763, 20.539], [2.182, 10.518, 18.768], [0.871, 10.59, 17.297], [7.355, 5.319, 16.809], [7.555, 1.765, 22.116], [10.215, 10.519, 21.013], [3.597, 3.512, 22.496], [5.895, 0.214, 16.92], [8.552, 1.673, 18.38], [6.077, 5.268, 20.726], [6.408, 3.52, 22.541], [1.156, 7.014, 22.541], [4.638, 7.024, 18.888], [8.848, 3.518, 22.481], [8.727, 8.636, 18.364], [3.549, 5.262, 20.54], [6.073, 3.527, 17.07], [0.831, 1.767, 20.731], [6.409, 7.018, 22.54], [7.443, 6.992, 18.847], [9.406, 7.601, 12.786], [1.99, 1.846, 16.924], [1.451, 1.739, 12.223], [1.06, 8.272, 15.057], [7.864, 7.816, 16.488], [7.433, 9.11, 14.48], [3.301, 0.235, 14.977], [3.353, 4.091, 14.862], [5.223, 1.686, 13.796], [0.68, 7.413, 17.99], [5.793, 10.49, 14.931], [10.169, 2.472, 14.834], [2.264, 4.767, 16.585]]}, "run_times": ["melt and quench of 2 cells with the learned potential PET-MAD, 64 runs (157 atoms): 2,013 to 5,368 s each on 4 vCPUs (AMD EPYC, Intel Xeon).", "r²SCAN relaxation, 124 runs (157 atoms): 107 to 749 s each on 16 vCPUs (AMD EPYC, Intel Xeon).", "HSE06 single point, 4 runs (157 atoms): 592 to 692 s each on 16 vCPUs (AMD EPYC)."]}